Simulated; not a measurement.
{"formula": "Ba3InAs3", "space_group": "Pnma", "property": "electric field gradients and quadrupole couplings", "method": {"name": "r²SCAN+rVV10", "program": "dft", "known_error": "In our tests on 74 crystals, 83 quadrupole couplings of various elements lay typically 10% from the measured ones, and within 25% four times in five, though small ones can be far off."}, "notes": ["The gradients are for atoms at rest. Vzz is the tensor's principal value of largest size. A coupling is the size of eQVzz/h, for the isotope's tabulated quadrupole moment Q (Stone, IAEA, INDC(NDS)-0833, 2021). A site's number counts its element's sites in the structure's order.", "Spin–orbit coupling is left out, which can move the gradients at and beside In. In our tests it moved some heavy elements' by next to nothing, and Bi's in Bi₂Se₃ by over half."], "caution": "Some of these results are doubtful; see the notes after them.", "structure": {"cell": {"a": 13.985, "b": 4.617, "c": 14.43}, "sites": [["Ba", "4c", 0.0805, 0.25, 0.108], ["Ba", "4c", 0.2773, 0.25, 0.3001], ["Ba", "4c", 0.3641, 0.25, 0.0012], ["In", "4c", 0.0548, 0.25, 0.7031], ["As", "4c", 0.042, 0.25, 0.3507], ["As", "4c", 0.087, 0.25, 0.8853], ["As", "4c", 0.2336, 0.25, 0.628]], "relaxed_in": "r²SCAN+rVV10", "starting_structure": "a measured one from the Crystallography Open Database"}, "values": {"sites": {"Ba1": {"Vzz_1e21_V_per_m2": 4.24, "asymmetry": 0.58, "isotope": "137Ba", "quadrupole_coupling_size_MHz": 24.2, "highest_NQR_line_MHz": 12.7}, "Ba2": {"Vzz_1e21_V_per_m2": 10.5, "asymmetry": 0.02, "isotope": "137Ba", "quadrupole_coupling_size_MHz": 60.0, "highest_NQR_line_MHz": 30.0}, "Ba3": {"Vzz_1e21_V_per_m2": 10.0, "asymmetry": 0.17, "isotope": "137Ba", "quadrupole_coupling_size_MHz": 57.1, "highest_NQR_line_MHz": 28.7}, "In": {"Vzz_1e21_V_per_m2": -5.52, "asymmetry": 0.42, "isotope": "115In", "quadrupole_coupling_size_MHz": 103, "highest_NQR_line_MHz": 16.9}, "As1": {"Vzz_1e21_V_per_m2": -16.8, "asymmetry": 0.88, "Vzz_axis": "at 89° to its shortest bond (to In)", "isotope": "75As", "quadrupole_coupling_size_MHz": 127, "highest_NQR_line_MHz": 71.0}, "As2": {"Vzz_1e21_V_per_m2": 19.8, "asymmetry": 0.27, "Vzz_axis": "towards a neighbouring In", "isotope": "75As", "quadrupole_coupling_size_MHz": 149, "highest_NQR_line_MHz": 75.4}, "As3": {"Vzz_1e21_V_per_m2": 18.5, "asymmetry": 0.15, "Vzz_axis": "towards a neighbouring In", "isotope": "75As", "quadrupole_coupling_size_MHz": 139, "highest_NQR_line_MHz": 69.8}}}, "ground_state": {"method": "r²SCAN+rVV10", "program": "dft", "energy_above_hull_meV_per_atom": 0, "magnetic_order": "none"}, "notes_on_the_results": {"notes": ["By Löwdin's projections, As1's p orbital along the axis of Vzz holds 1.45 electrons, and the two across it 1.22 each on average; As2's p orbital along the axis of Vzz holds 1.13 electrons, and the two across it 1.41 each on average; As3's p orbital along the axis of Vzz holds 1.14 electrons, and the two across it 1.40 each on average. These counts move charge from anions to cations, so they compare only between sites with like neighbours, and to about 0.03 electron. In our tests such counts followed large changes of a gradient, but not always those of about 10%.", "Where the asymmetry is near 1, Vzz's sign and axis say little.", "The remaining notes are on the crystal's structure and ground state.", "Learned potentials relaxed some other structures of this formula and put them higher, and DFT didn't calculate them, so one may still be lower.", "At its size, the gap in r²SCAN+rVV10 is typically 20 to 40% too narrow, by our tests, and can be under half the real one."]}, "run_times": {"this_property": ["r²SCAN+rVV10 single point with electric field gradients (28 atoms, 40 k-points): 23 s on 16 vCPUs (AMD EPYC).", "r²SCAN+rVV10 single point (28 atoms, 40 k-points): 42 s on 16 vCPUs (AMD EPYC).", "Together these used 17 vCPU-minutes."]}}